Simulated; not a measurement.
{"formula": "LiTiF5", "space_group": "C2/c", "property": "point defect", "of": {"defect": "Ti vacancy"}, "method": {"name": "r²SCAN supercell at one k-point, searched from several starting structures in PBEsol, corrected for its size, and set against HSE06's band edges", "program": "VASP 6.6.1, with our DFT code for the band edges and the permittivity, and pydefect 0.10.1 for the correction"}, "notes": ["Charges from +4 to −4 were calculated, in a supercell of 70 atoms whose images lie 10.1 Å apart. There, at one mean-value k-point, away from Γ, VASP relaxed 48 defect structures with PBEsol, and then, with r²SCAN, the best at each charge that the defect held. A relaxation stops, often at its first step in the second functional, once it is predicted to gain under 4 meV more in the first or 8 meV in the second, and that gain is counted. One that runs out of steps may have up to 50 meV left. The size correction (after Kumagai and Oba) uses a static permittivity of 5 to 26 by axis.", "Each charge's spin was chosen at a k-point that splits degenerate levels, and in PBEsol unless another came close there, so a higher one may be the true one. Only the nearest neighbours are listed, so longer bonds may be left out.", "The remaining notes are on the crystal's structure and ground state.", "The gap of a halide in r²SCAN is typically 25 to 35% too narrow, by our tests."], "caution": "Some of these results are doubtful; see the notes after them.", "values": {"stable_charges": null, "transition_levels": null, "formation_energy_with_fermi_level_at_valence_band_top_eV": null, "formation_energy_with_fermi_level_in_mid_gap_eV": null}, "structure": {"cell": {"a": 8.129, "b": 6.733, "c": 7.559, "beta": 118.66}, "sites": [["Li", "4e", 0, 0.4414, 0.25], ["Ti", "4a", 0, 0, 0], ["F", "4e", 0, 0.9296, 0.25], ["F", "8f", 0.0299, 0.2632, 0.4564], ["F", "8f", 0.2445, 0.4653, 0.861]], "relaxed_in": "r²SCAN", "starting_structure": "a calculated one from the Alexandria database"}, "ground_state": {"method": "r²SCAN", "program": "our DFT code", "energy_above_hull_meV_per_atom": 12, "magnetic_order": "none"}, "notes_on_the_results": {"notes": ["The band edges are HSE06's, by our DFT code, 6.4 eV apart. Aligned by the mean electrostatic potential, HSE06's valence-band top lies 1.05 eV below r²SCAN's, and its conduction-band bottom 0.63 eV above r²SCAN's, whose gap is 4.69 eV with the supercell's settings. Unless it is said below, a deep level stays put while those edges move, so its depth changes by that edge's shift.", "The defect's levels aren't settled, since at a charge of +2, 0, −1 and −4 a run didn't finish or didn't settle, and at a charge of −2 the whole cell rearranged. Started from the same rearrangement, the perfect supercell gains nothing that matters in PBEsol, so the rearrangement is the defect's own, and reaches too far for this cell.", "The study goes on without counting those runs of the defect, so none of the numbers below is settled. That leaves no calculated state at a charge of −1 and −4, though one there may be stable. It may lie far lower, so any formation energy below may be far too high, and any charge beyond those that were calculated is a guess. As the Fermi level rises through the gap, the defect's charge goes from 0 to −2, then −3. (0/−2) isn't settled: at a charge of −1, a state that holds its hole may be missing. Whatever that state's energy, the charges 0 and −2 cross 3.34 eV above the valence-band top and 3.04 eV below the conduction-band bottom. The charge of 0 may not be stable at all, since the state at a charge of −1 may lie lower. (−2/−3) lies 3.89 eV above the valence-band top and 2.49 eV below the conduction-band bottom.", "At a charge of −3, with one unpaired electron and 95% of the atoms' spin on four F, one Li atom nearby moves 1.6 Å towards the site, and then has 4 F at 1.78 to 1.93 Å, while one other Li atom moves 1.6 Å towards the site. At a charge of −2, with two unpaired electrons and 98% of the atoms' spin on four F, its 6 nearest F (at first 1.84 to 1.95 Å away) move by 0.1 to 0.4 Å outwards. At a charge of 0, one F atom nearby moves 1.7 Å, and then has 1 F at 1.41 Å, while one other F atom moves 1.7 Å, and 4 atoms have between them formed 2 F–F bonds of 1.41 Å.", "Formation energy, not settled: 5.06 eV with the Fermi level in mid-gap (5.06 eV at the valence-band top and −3.50 eV at the conduction-band bottom), under the conditions of growth that favour the defect most, with a chemical potential, counted from the element at 0 K, of −13.75 eV for Ti, in equilibrium with F₂ gas at 1000 K and 1 bar and solid TiF₄ from the Materials Project. Under the conditions that favour it least, it costs 8.45 eV more. Where the energy is below zero, the defect would form until it had moved the Fermi level. These energies put the crystal 12 meV per atom above its competing phases of other formulas, which is within the functional's error, so it is taken as level with them, which narrows the chemical potentials' range or fixes them.", "At a charge of −3 the defect can capture a hole from the valence-band top, which frees 3.89 eV. Its luminescence isn't settled, since its levels aren't, so these numbers are only for information. The atoms then move, by 9.4 amu^½ Å in mass-weighted distance, and give 1.65 eV to phonons, so the emission peaks at 2.24 eV. Of that relaxation, 0.52 eV is the correction for the cell's size, mostly for the ions' polarisation beyond it. The motion and its forces are only those within the cell. By the forces that set off that motion, the phonons' mean energy is 32 meV, and so the Huang–Rhys factor is 51. That makes the band 0.54 eV wide at half its height in the cold, and 0.73 eV at 300 K. The two states' parabolas cross 0.76 eV up, which is the classical barrier to capture without light. Any error in HSE06's gap passes into these energies.", "At a charge of +4, +2, +1, 0, −1, −2, −3 and −4 at least one starting structure didn't settle, or rearranged the whole cell, and is left out. At a charge of −2 or above, the vacancy's holes can bond the anions around it in many ways. So further starting structures brought those anions together, or moved one towards the empty site. The most promising new structures, if any, were also relaxed in r²SCAN, and count where it finds them clearly lower. A still lower one isn't ruled out.", "These further numbers aren't settled. Another state at a charge of −2 isn't counted, since the whole cell rearranged. If it is counted, then by r²SCAN's own states, at +2, +1, 0, −2 and −3, (0/−2) lies 2.85 eV above the valence-band top, and (−2/−3) lies 1.52 eV below the conduction-band bottom. The formation energy in mid-gap is then 4.39 eV, under the conditions of growth that favour the defect most."], "on_the_method": {"known_error": "This sort of defect wasn't checked systematically, but donors' levels deeper than 0.1 eV were 0.4 eV from measured ones on average, and anion vacancies' 0.6 eV; formation energies were 0.5 eV off for Schottky and Frenkel pairs, nearly all in halides, and a like calculation of neutral oxygen vacancies was 0.8 eV off."}}, "run_times": {"this_property": ["Our DFT code, r²SCAN single point (14 atoms, 63 k-points): 12 s on 4 vCPUs (Intel Xeon).", "Our DFT code, HSE06 single point with band energies (14 atoms, 32 k-points, bands at 1 k-point): 27 s on 16 vCPUs (Intel Xeon).", "Our DFT code, r²SCAN single point with band energies (14 atoms, 128 k-points, bands at 4 k-points): 10 s on 4 vCPUs (Intel Xeon).", "Our DFT code, r²SCAN DFPT Γ-point phonons, permittivity and Born charges with their ground state (14 atoms, 63 k-points, further k-points of its own for the field's response): 40 s on 16 vCPUs (Intel Xeon).", "pydefect, finite-size charge corrections, 39 runs: 2 to 4 s each on 4 vCPUs, summing to 98 s.", "Its runs, timed or not, include those on the perfect crystal, and any on an element, but not those behind its hull of competing phases."]}}